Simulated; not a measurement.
{"formula": "CsRb2PaS4", "space_group": "C2/m", "property": "band gap", "method": {"name": "HSE06, without phonons or spin–orbit coupling, but for the values that name the coupling", "program": "dft", "known_error": "In our three tests on gaps that end in an empty f level, HSE06 without spin–orbit coupling lay 0 to 1.1 eV above the measured optical gap."}, "notes": ["The change that spin–orbit coupling makes to the gap is from HSE06 made self-consistent with it.", "Coordinates of k are in the reciprocal axes of the conventional cell.", "The remaining notes are on the crystal's structure and ground state.", "Few compounds of Pa have been made, so a missing competing phase is likelier than usual."], "structure": {"cell": {"a": 14.873, "b": 4.214, "c": 8.31, "beta": 105.88}, "sites": [["Cs", "2a", 0, 0, 0], ["Rb", "4i", 0.2694, 0, 0.7605], ["Pa", "2d", 0, 0.5, 0.5], ["S", "4i", 0.0973, 0, 0.4186], ["S", "4i", 0.3888, 0, 0.2036]], "relaxed_in": "r²SCAN+rVV10", "starting_structure": "a calculated one from the Alexandria database"}, "values": {"band_gap_eV": 2.88, "gap_type": "indirect", "valence_top_at": "zone-boundary point k = (1, 0, −0.5)", "conduction_bottom_at": "zone-boundary point k = (0.5, 0.5, 0)", "least_direct_gap_eV": 2.93, "least_direct_gap_at": "zone-boundary point k = (0.5, 0.5, 0)", "band_gap_with_spin_orbit_eV": 2.66, "least_direct_gap_with_spin_orbit_eV": 2.72}, "ground_state": {"method": "r²SCAN+rVV10", "program": "dft", "energy_above_hull_meV_per_atom": 3, "band_gap_eV": 1.94, "band_gap_with_spin_orbit_eV": 1.69, "magnetic_order": "none"}, "run_times": {"this_property": ["HSE06 single point with band energies, 2 runs (8 atoms): 46 s (16 k-points, bands at 3 k-points) and 95 s (36 k-points, bands at 6 k-points) on 16 vCPUs (AMD EPYC).", "HSE06+SOC single point with band energies (8 atoms, 16 k-points, bands at 3 k-points): 2.7 min on 16 vCPUs (AMD EPYC).", "Together these used 81 vCPU-minutes."]}}